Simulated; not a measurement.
{"formula": "La14MgAl", "space_group": "P4/mmm", "property": "electric field gradients and quadrupole couplings", "method": {"name": "r²SCAN", "program": "dft", "known_error": "In our tests on 74 crystals, 83 quadrupole couplings of various elements lay typically 10% from the measured ones, and within 25% four times in five, though small ones can be far off."}, "notes": ["The gradients are for atoms at rest. Vzz is the tensor's principal value of largest size. A coupling is the size of eQVzz/h, for the isotope's tabulated quadrupole moment Q (Stone, IAEA, INDC(NDS)-0833, 2021). A site's number counts its element's sites in the structure's order."], "caution": "Some of these results are doubtful; see the notes after them.", "values": {"sites": {"La1": {"Vzz_1e21_V_per_m2": null}, "La2": {"Vzz_1e21_V_per_m2": 2.92, "asymmetry": 0.0, "isotope": "139La", "quadrupole_coupling_size_MHz": 14.6, "highest_NQR_line_MHz": 3.12}, "La3": {"Vzz_1e21_V_per_m2": 13.0, "asymmetry": 0.28, "isotope": "139La", "quadrupole_coupling_size_MHz": 64.7, "highest_NQR_line_MHz": 13.7}, "La4": {"Vzz_1e21_V_per_m2": -3.34, "asymmetry": 0.66, "isotope": "139La", "quadrupole_coupling_size_MHz": 16.6, "highest_NQR_line_MHz": 3.4}, "La5": {"Vzz_1e21_V_per_m2": 7.73, "asymmetry": 0.47, "isotope": "139La", "quadrupole_coupling_size_MHz": 38.5, "highest_NQR_line_MHz": 8.06}, "Mg": {"Vzz_1e21_V_per_m2": 0.16, "asymmetry": 0.0, "isotope": "25Mg", "quadrupole_coupling_size_MHz": 0.764, "highest_NQR_line_MHz": 0.229}, "Al": {"Vzz_1e21_V_per_m2": 0.24, "asymmetry": 0.0, "Vzz_axis": "along c", "isotope": "27Al", "quadrupole_coupling_size_MHz": 0.84, "highest_NQR_line_MHz": 0.252}}}, "structure": {"cell": {"a": 7.246, "c": 10.534}, "sites": [["La", "1a", 0, 0, 0], ["La", "1c", 0.5, 0.5, 0], ["La", "2e", 0, 0.5, 0.5], ["La", "2f", 0, 0.5, 0], ["La", "8r", 0.2566, 0.2566, 0.2599], ["Mg", "1b", 0, 0, 0.5], ["Al", "1d", 0.5, 0.5, 0.5]], "relaxed_in": "r²SCAN", "starting_structure": "a calculated one from the Alexandria database"}, "ground_state": {"method": "r²SCAN", "program": "dft", "energy_above_hull_meV_per_atom": 42, "magnetic_order": "none"}, "notes_on_the_results": {"notes": ["In 10²¹ V/m², Vzz comes out as +0.12 (asymmetry 0.00) at La1. That isn't given as a value, since it changes much with the k-points.", "By Löwdin's projections, Al's p orbital along the axis of Vzz holds 0.72 electrons, and the two across it 0.77 each on average. These counts move charge from anions to cations, so they compare only between sites with like neighbours, and to about 0.03 electron. In our tests an imbalance of under 0.2 electron followed the gradient poorly.", "At La2, La3, La4, La5 and Mg, a coarser mesh of k-points may change the gradient by up to a quarter, or by 0.04 × 10²¹ V/m² where it is small."]}, "run_times": {"this_property": ["r²SCAN single point with electric field gradients (16 atoms, 384 k-points): 18 s on 16 vCPUs (AMD EPYC).", "r²SCAN single point with electric field gradients (16 atoms, 150 k-points): 28 s on 4 vCPUs (AMD EPYC).", "r²SCAN single point (16 atoms, 392 k-points): 31 s on 16 vCPUs (AMD EPYC).", "Together these used 15 vCPU-minutes."]}}